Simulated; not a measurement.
{"formula": "TiPd4Zn3", "space_group": "I4/mmm", "property": "Bader charges", "method": {"name": "r²SCAN, with Bader's analysis of the density", "program": "our DFT code", "known_error": "In our tests on over 100 crystals, our DFT code's and VASP's mean charges of an element differed by 0.01 e in the median, and by about 0.3 e at most, in perchlorates, where our DFT code's match a calculation with all the electrons."}, "notes": ["Sites are numbered by element in the order of the structure's list, and are given only where an element's atoms differ by 0.05 e or more.", "A Bader charge is not an oxidation state: in a salt it's usually smaller, and in an alloy it also counts how the atoms share the space.", "Our own script averages the atoms' charges, and gives any maximum of the density on a bond between two like atoms of a non-metal or metalloid to those atoms.", "Electrons between the atoms, as in an electride, count as an atom's unless the density has a maximum there."], "structure": {"cell": {"a": 4.022, "c": 14.112}, "sites": [["Ti", "2a", 0, 0, 0], ["Pd", "8g", 0, 0.5, 0.1249], ["Zn", "2b", 0, 0, 0.5], ["Zn", "4e", 0, 0, 0.252]], "relaxed_in": "r²SCAN", "starting_structure": "a calculated one from the Alexandria database"}, "values": {"mean_charges_e": {"Ti": 1.53, "Pd": -0.65, "Zn": 0.35}, "charges_of_unlike_sites_e": {"Zn1": 0.25, "Zn2": 0.41}, "mean_basin_volumes_Å3": {"Ti": 9.5, "Pd": 17.3, "Zn": 11.8}}, "ground_state": {"method": "r²SCAN", "program": "our DFT code", "energy_above_hull_meV_per_atom": 7, "magnetic_order": "none"}, "run_times": {"this_property": ["Our DFT code, r²SCAN single point with Bader charges (8 atoms, 800 k-points): 20 s on 4 vCPUs (AMD EPYC)."]}}